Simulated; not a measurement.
{"formula": "Sr2InSbO6", "space_group": "C2/m", "property": "electric field gradients and quadrupole couplings", "method": {"name": "r²SCAN", "program": "dft", "known_error": "In our tests on 74 crystals, 83 quadrupole couplings of various elements lay typically 10% from the measured ones, and within 25% four times in five, though small ones can be far off."}, "notes": ["The gradients are for atoms at rest. Vzz is the tensor's principal value of largest size. A coupling is the size of eQVzz/h, for the isotope's tabulated quadrupole moment Q (Stone, IAEA, INDC(NDS)-0833, 2021). A site's number counts its element's sites in the structure's order.", "Spin–orbit coupling is left out, which can move the gradients at and beside In and Sb. In our tests it moved some heavy elements' by next to nothing, and Bi's in Bi₂Se₃ by over half.", "The remaining notes are on the crystal's structure and ground state.", "The gap in r²SCAN is typically 20 to 30% too narrow, by our tests."], "caution": "Some of these results are doubtful; see the notes after them.", "structure": {"cell": {"a": 9.905, "b": 5.73, "c": 5.787, "beta": 125.36}, "sites": [["Sr", "4i", 0.249, 0, 0.741], ["In", "2a", 0, 0, 0], ["Sb", "2d", 0, 0.5, 0.5], ["O", "4i", 0.2608, 0, 0.1845], ["O", "8j", 0.0422, 0.258, 0.3039]], "relaxed_in": "r²SCAN", "starting_structure": "a calculated one from the Alexandria database"}, "values": {"sites": {"Sr": {"Vzz_1e21_V_per_m2": -4.4, "asymmetry": 0.5, "isotope": "87Sr", "quadrupole_coupling_size_MHz": 32.5, "highest_NQR_line_MHz": 5.3}, "In": {"Vzz_1e21_V_per_m2": 1.05, "asymmetry": 0.96, "isotope": "115In", "quadrupole_coupling_size_MHz": 19.7, "highest_NQR_line_MHz": 3.02}, "Sb": {"Vzz_1e21_V_per_m2": 0.74, "asymmetry": 0.74, "Vzz_axis": "along b", "isotope": "121Sb", "quadrupole_coupling_size_MHz": 9.72, "highest_NQR_line_MHz": 2.68}, "O1": {"Vzz_1e21_V_per_m2": 9.99, "asymmetry": 0.04, "isotope": "17O", "quadrupole_coupling_size_MHz": 6.18, "highest_NQR_line_MHz": 1.85}, "O2": {"Vzz_1e21_V_per_m2": 9.87, "asymmetry": 0.02, "isotope": "17O", "quadrupole_coupling_size_MHz": 6.11, "highest_NQR_line_MHz": 1.83}}}, "ground_state": {"method": "r²SCAN", "program": "dft", "energy_above_hull_meV_per_atom": 0, "magnetic_order": "none"}, "notes_on_the_results": {"notes": ["By Löwdin's projections, Sb's p orbital along the axis of Vzz holds 0.59 electrons, and the two across it 0.59 each on average. These counts move charge from anions to cations, so they compare only between sites with like neighbours, and to about 0.03 electron. In our tests an imbalance of under 0.2 electron followed the gradient poorly.", "Where the asymmetry is near 1, Vzz's sign and axis say little."]}, "run_times": {"this_property": ["r²SCAN single point with electric field gradients (10 atoms, 300 k-points): 12 s on 4 vCPUs (AMD EPYC).", "r²SCAN single point (10 atoms, 300 k-points): 17 s on 4 vCPUs (AMD EPYC).", "Together these used 1.9 vCPU-minutes."]}}